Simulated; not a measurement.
{"formula": "FeF3", "space_group": "Pm-3m", "property": "phonon spectrum", "method": {"name": "harmonic phonons by finite displacements in r²SCAN+U", "program": "Our DFT code for the forces and phonopy 4.13 for the interpolation, with our own scripts for the force constants and sums", "known_error": "In our tests of r²SCAN, 11 of 136 crystals with a measured structure had an imaginary mode, and in 7 crystals whose lowest mode was at 20i to 73i cm⁻¹, VASP's lay within 9 cm⁻¹ of it."}, "notes": ["The force constants are from frozen waves at 6 distinct wavevectors, on a superlattice that is at least 13 Å across.", "The LO–TO splitting is from Born charges and ε∞ found by perturbation theory in our DFT code with PBEsol+U, on the crystal as relaxed in PBEsol+U, with a U of 3.5 eV on Fe, so the longitudinal modes and the highest frequency are less sure than the rest.", "The optical frequencies at Γ are without the shift of the longitudinal modes.", "The zone's boundary is listed only where a wave doubles the cell.", "The dispersion's lines are in the reciprocal axes of the conventional cell, and run from Γ up to the wave that doubles the primitive cell. A point with * is interpolated, which is least sure for the lowest branches, and can make a real mode imaginary. At ζ = 0 the longitudinal modes have their shift for that direction.", "A negative frequency is an imaginary one.", "The remaining notes are on the crystal's structure and ground state.", "In our tests on five chlorides and bromides, the gap in r²SCAN with a U was up to 1.5 eV too narrow. We have tested no fluoride, whose gap may be several eV too narrow.", "r²SCAN+U can choose the wrong magnetic order, or give one to a crystal that really has none."], "caution": "Some of these results are doubtful; see the notes after them.", "values": {"has_imaginary_modes": true, "most_imaginary_frequency_cm-1": -48, "most_imaginary_at": "R", "highest_frequency_cm-1": 670, "optical_frequencies_at_gamma_cm-1": [155, 155, 155, 205, 205, 205, 521, 521, 521], "highest_longitudinal_frequency_at_gamma_cm-1": 670, "frequencies_at_zone_boundary_cm-1": {"R": [-48, -48, -48, 268, 268, 268, 360, 360, 360, 442, 442, 661], "M": [-47, 124, 180, 180, 185, 185, 272, 376, 376, 443, 512, 630], "X": [73, 73, 161, 186, 186, 188, 188, 198, 408, 516, 516, 590]}, "dispersion_cm-1": {"(ζ, 0, 0)": {"ζ = 0": [0, 0, 0, 155, 155, 155, 205, 205, 272, 521, 521, 670], "ζ = 1/8*": [31, 31, 94, 156, 158, 158, 205, 205, 285, 520, 520, 666], "ζ = 1/4*": [55, 55, 158, 160, 165, 165, 202, 202, 324, 519, 519, 647], "ζ = 3/8*": [69, 69, 160, 176, 176, 190, 196, 196, 378, 517, 517, 613], "ζ = 1/2": [73, 73, 161, 186, 186, 188, 188, 198, 408, 516, 516, 590]}, "(ζ, ζ, 0)": {"ζ = 0": [0, 0, 0, 155, 155, 155, 205, 205, 272, 521, 521, 670], "ζ = 1/8*": [45, 86, 107, 149, 160, 168, 204, 223, 286, 511, 520, 667], "ζ = 1/4": [82, 106, 152, 162, 171, 197, 215, 280, 321, 487, 517, 655], "ζ = 3/8*": [49, 112, 173, 177, 181, 188, 258, 345, 359, 459, 514, 638], "ζ = 1/2": [-47, 124, 180, 180, 185, 185, 272, 376, 376, 443, 512, 630]}, "(ζ, ζ, ζ)": {"ζ = 0": [0, 0, 0, 155, 155, 155, 205, 205, 272, 521, 521, 670], "ζ = 1/8*": [89, 89, 121, 143, 169, 169, 223, 223, 287, 510, 510, 670], "ζ = 1/4*": [105, 107, 107, 210, 214, 214, 274, 274, 316, 485, 485, 670], "ζ = 3/8*": [40, 55, 55, 255, 255, 256, 331, 331, 344, 457, 457, 666], "ζ = 1/2": [-48, -48, -48, 268, 268, 268, 360, 360, 360, 442, 442, 661]}}, "density_of_states": {"bin_width_cm-1": 40, "percent_of_modes": [1, 4, 11, 9, 12, 14, 9, 4, 5, 5, 0, 6, 11, 0, 0, 2, 6], "percent_imaginary": 1.0}, "mean_frequency_cm-1": null, "zero_point_energy_meV_per_atom": null, "vibrational_entropy_J_per_K_mol_atoms": null, "isochoric_heat_capacity_J_per_K_mol_atoms": null}, "structure": {"cell": {"a": 3.855}, "sites": [["Fe", "1a", 0, 0, 0], ["F", "3d", 0.5, 0, 0]], "relaxed_in": "r²SCAN+U (U = 2.5 eV on Fe)", "starting_structure": "a calculated one from the Materials Cloud three-dimensional crystals database, as copied in the data set Massive Atomic Diversity"}, "ground_state": {"method": "r²SCAN+U", "program": "our DFT code", "energy_above_hull_meV_per_atom": 9, "magnetic_order": "antiferromagnetic"}, "notes_on_the_results": {"notes": ["There are imaginary modes at 2 of the 6 wavevectors that were calculated. The lowest calculated mode is 48i cm⁻¹ at R. It has 100% of its kinetic energy on F. F moves furthest. So the crystal would distort at 0 K, unless zero-point motion prevents it. Heat can make such a structure stable, which harmonic phonons can't show.", "The sums over the modes don't count as values, since they need every mode to be real. With every imaginary mode, which is 1.0% of all, taken as a real one of the same size, the sums over the zone give a mean frequency of 284 cm⁻¹, a zero-point energy of 52.8 meV per atom, and at 298 K an entropy of 24.7 and a heat capacity of 20.8 J/(K·mol of atoms). The lowest gap in the spectrum runs from 408 to 441 cm⁻¹.", "The forces are those of its calculated antiferromagnetic order at 0 K.", "The remaining notes are on the crystal's structure and ground state.", "The crystal lies 9 meV per atom above another structure of this formula, a measured one (COD 1000476) in space group R-3c."]}, "run_times": {"this_property": ["Our DFT code, r²SCAN+U single point, 4 runs (8 atoms, 128 k-points, spin-polarised): 8 to 23 s each on 4 vCPUs (AMD EPYC), summing to 64 s.", "Our DFT code, r²SCAN+U single point, 9 runs (spin-polarised): from 9 s (16 atoms, 64 k-points) to 20 s (32 atoms, 32 k-points) on 16 vCPUs (AMD EPYC), summing to 2.3 min.", "Our DFT code, PBEsol+U single point, 2 runs (8 atoms, spin-polarised): 6 s (5×5×5 k-mesh) and 8 s (7×7×7 k-mesh) on 4 vCPUs (AMD EPYC).", "Our DFT code, PBEsol+U relaxation (8 atoms, 5×5×5 k-mesh, spin-polarised, 4 steps): 11 s on 4 vCPUs (AMD EPYC).", "Our DFT code, PBEsol+U single point with band energies, 2 runs (8 atoms, 7×7×7 k-mesh, spin-polarised): 8 s (bands at 22 k-points) and 10 s (bands at 33 k-points) on 4 vCPUs (AMD EPYC).", "Our DFT code, PBEsol+U DFPT permittivity and Born charges with their ground state (8 atoms, 5×5×5 k-mesh, spin-polarised): 33 s on 4 vCPUs (AMD EPYC).", "phonopy, phonon spectrum and thermal properties from given force constants (4 atoms): 2 s on 4 vCPUs (AMD EPYC).", "phonopy, phonon density of states from given force constants (4 atoms): 3 s on 4 vCPUs (AMD EPYC).", "phonopy, phonon dispersion from given force constants (4 atoms): 3 s on 4 vCPUs (AMD EPYC).", "Together these used 47 vCPU-minutes."]}}